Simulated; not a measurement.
{"formula": "Ba2Zn3In4Ga", "space_group": "P-4m2", "property": "optical response and colour of a metal", "method": {"name": "r²SCAN", "program": "dft", "known_error": "In our tests on 21 metals, its reflectance near 633 nm missed the measured one by 4 percentage points in the median, but by 19 to 28 in copper, TiN and AuAl₂, and in an earlier test by 38 in VN."}, "notes": ["The spectrum is that of independent particles, without local fields or spin–orbit coupling. The free electrons' damping isn't calculated, but taken as 0.1 eV. The transitions between bands are smeared by 0.1 eV, and their lifetimes, which would smooth peaks and dips, are left out.", "A reflectance is a flat surface's at normal incidence, and the colour is that of its mirror reflection in daylight. They and ε are means over polarisations. The film is free-standing and has that mean ε, and the sunlight is AM1.5G. The sphere is far smaller than the wavelength, and a value for a range is a mean over photon energy. The dip is the lowest clear local minimum from 390 to 750 nm, and its place is only rough.", "The lowest plasmon is taken as the first energy at which ε₁ rises through zero with an ε₂ under 2, or under 5 if that zero is sharp. The strongest peak of energy loss can lie far higher. Over 8 eV ε₁ often grazes zero, so the plasmon can be many eV wide, and another zero could have counted. Its energy hasn't been tested against measurement."], "values": {"unscreened_plasma_energy_of_free_electrons_eV": 4.72, "least_unscreened_plasma_energy_over_polarisations_eV": 3.43, "polarisation_of_plasmon_and_onset": "across c", "lowest_plasmon_eV": 10.62, "interband_onset_eV": null, "reflectance_percent": {"450 nm": 58, "550 nm": 54, "633 nm": 57, "650 nm": 58}, "permittivity_at_633_nm": {"ε1": -4.1, "ε2": 18}, "dip_in_reflectance": {"wavelength_nm": 540, "reflectance_percent": 54}, "interband_ε2": {"0.5 eV": 56, "0.75 eV": 28, "1 eV": 17, "1.25 eV": 16, "1.5 eV": 24, "2 eV": 17, "3 eV": 14, "5 eV": 4.6}, "plasmonic_quality_−ε1/ε2_at_633_nm": 0.23, "colour_CIELAB": {"L*": 79, "a*": 3, "b*": -3, "C*": 4}, "sunlight_absorbed_by_an_opaque_piece_percent": 38, "daylight_through_a_10_nm_film_percent": 25, "width_of_hyperbolic_range_eV": 0.0, "absorption_of_a_small_sphere_in_water_um2_per_um3": {"400 to 700 nm": 15, "700 to 1350 nm": 6.5}, "mean_interband_ε2_from_800_to_2500_nm": 24}, "structure": {"cell": {"a": 4.711, "c": 11.551}, "sites": [["Ba", "2g", 0, 0.5, 0.2435], ["Zn", "1a", 0, 0, 0], ["Zn", "2g", 0, 0.5, 0.6355], ["In", "1c", 0.5, 0.5, 0.5], ["In", "1d", 0, 0, 0.5], ["In", "2g", 0, 0.5, 0.8716], ["Ga", "1b", 0.5, 0.5, 0]], "relaxed_in": "r²SCAN", "starting_structure": "a calculated one from the Alexandria database"}, "ground_state": {"method": "r²SCAN", "program": "dft", "energy_above_hull_meV_per_atom": 38, "magnetic_order": "none"}, "notes_on_the_results": {"notes": ["The free electrons' plasma energy is 4.72 eV (5.3 across c and 3.4 along c). The plasmon is given for light polarised across c, where the crystal conducts best. That polarisation's ε₁ first rises through zero at 1.24 eV, but with an ε₂ of 18 that is too damped to count as a plasmon. The lowest zero that is sharp, or has little loss, is the plasmon at 10.62 eV.", "Up to 8 eV, the mean ε₂ of the transitions between bands has a local peak of 25 at 1.6 eV. For light polarised across c, the ε₂ of the transitions between bands is already over 1 at 0.3 eV, the lowest energy that is looked at, so no onset is given. A clear window, in which it stays under 1 just above the plasmon, is looked for only where the plasmon lies under 5 eV.", "At 633 nm, by axis, ε is −8.0 + 19i across c and 3.8 + 17i along c. Depending on the polarisation, it reflects 62% across c and 48% along c, a contrast of 15 points by the unrounded values.", "The absorption of a small sphere of it in water has no strong, clear peak between 0.5 and 5 eV, but rises to 116 μm² per μm³ by 5 eV. The sphere's plasmon needs ε₁ near −3.5 and a small ε₂.", "From 1.48 eV to 2.62 eV, ε₁ is negative for one polarisation and positive for another, and that is the widest of several such stretches. But to count as hyperbolic it has to be larger in size than ε₂ in both, and no such range is 0.05 eV wide. Within that stretch it comes nearest at 1.76 eV, where ε is −9.9 + 26i across c and 4.3 + 15i along c."]}, "run_times": {"this_property": ["r²SCAN single point with independent-particle optics (10 atoms, 256 k-points, 128-point k-mesh for the optics, 143 bands, k·p interpolation between the k-points): 2.0 min on 4 vCPUs (AMD EPYC)."]}}